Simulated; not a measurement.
{"film": "amorphous Ga–Zn oxide (Ga:Zn = 5:1)", "defect": "one added O", "series": "Added O atoms in amorphous Ga–Zn oxide (Ga:Zn = 5:1), from site to site", "method": "Plane-wave PAW DFT in our DFT code, at the one k-point (¼, ¼, ¼) and at the film's own fixed lattice. r²SCAN found the structures, with the middle of a smooth cutoff at 330 eV in the searches and then at 540 eV. HSE06, DD-PBE0 and HISS are single points at those structures, at 510 eV. DD-PBE0 has 1/ε∞ = 0.309 of exact exchange, by the film's calculated ε∞, and HISS is a double range-separated hybrid. An even number of electrons was relaxed without spin, and then tested for a lower magnetic state in r²SCAN, but in the hybrids only at a peroxide's saddles with a narrow gap. \"HSE06, relaxed\" is no single point, but has each structure converged again in HSE06. At each charge DFT relaxed starting structures about the site. Where a first round of those gave a form of the wanted sort, with an even number of electrons, a learned potential proposed more. The lowest form of that sort was taken, which needn't be the lowest in the cell. Where hops were searched, it then settled, step by step, into any lower minimum that it reaches with its charge kept, either over less than 0.2 eV or, if that minimum is no hop away, by a way no higher than its lowest hop. The film wasn't annealed about it. At −2 the added O is an oxide ion like the rest, and is taken to be the one that is left over when all O are matched to the perfect film's sites by the least movement. At 0 two O are bonded, as a peroxide. The first starts lay within about 3.5 Å of the chosen O, and were followed wherever they relaxed to. The charge −1, which has one hole within 4.2 Å of the added O, was searched from their forms. A single hole counts as trapped if two atoms have at least 0.45 of its spin in r²SCAN, by Hirshfeld's moments. r²SCAN tends to spread a hole, and to distort the film too little about it. It may find none where a hybrid would, and the hybrids' single points may bind one too weakly. That, or a missed form, would make the correlation energy U too low. So a hole was also relaxed in HSE06 directly, with the metals pushed back from one O near the defect, and the spin set there. It began from r²SCAN's lowest minimum, or from the form with no hole, and r²SCAN's starts may include its result. In \"HSE06, relaxed\", levels and comparisons between sites take the lower of the two forms, unless that hole went over 4.2 Å away. Where it's over 0.1 eV the lower, those comparisons leave out the other methods' values that involve this charge, as a film's means always do. They leave out those values in every method where HSE06's hole didn't stay at the defect, and r²SCAN's lies over 0.2 eV above one that spread or went elsewhere. A formation energy has the Fermi level at the same method's conduction edge, counts O from ½O₂ at rest, and has Kumagai and Oba's correction for a charge's images. A level (q/q′) is the Fermi level at which those charges' lowest forms tie. Unless they say otherwise, levels are counted from the same method's conduction edge in the perfect cell, with its atoms at rest, so a positive one is in the band. The valence edge is that cell's highest filled level, and a level under it means that the holes would rather be in the band. Two charges' forms may lie at different places, and what is calculated from both then includes the energy of that move. The edges are from a 2×2×2 mesh through Γ. Electrons that spread over more than a quarter of the atoms are the band's, and give no value. Atoms' charges and spins, lengths and harmonic wavenumbers are r²SCAN's, the last with all but the defect's own atoms held. A free energy adds the ideal gases, those atoms' modes and an O₂'s spin states, less the chosen O's three modes for each O of the film that those atoms include or replace, and no other change in the film's vibrations or edges. To see whether the glass itself had relaxed, each of r²SCAN's forms was undone and relaxed, which can miss a gain. A form one hop away wasn't, and may include one. It's the end of a hop that was recorded, and others may end lower. In, Ga and Zn count as bonded to O, F or N within 2.65, 2.35 and 2.5 Å, and to Cl within 0.35 more. Two anions are bonded within 2.1 Å, or 2.3 with Cl. A metal's count of O leaves out an added O₂. Its bond to O is broken or made if it passes that length by 0.15 Å on both sides. Coordinates are in Å from the middle of the defect's anions, or from the O that has most of a lone hole, as are a form's distances to the chosen site and to other forms. The film's change leaves out any atom that is added or taken out, with its bonds.", "film's_making": "The film is modelled by 8 cubic, periodic and stoichiometric cells of 174 atoms, with no surface and no hydrogen of their own. A learned potential cooled each from a melt, at 10 K/ps from 1,900 to 700 K, at no pressure. r²SCAN relaxed the cells to zero pressure, though a cube keeps a shear stress of about 1 GPa, and aged them: it put a vacancy (neutral, and +2) or a proton at each O, or a hydride beside each metal atom, relaxed, undid that and relaxed again, and kept any form that was over 0.04 eV lower with no O–O or metal–metal bond. A wider search can still find lower ones. A sputtered or ALD film isn't made so, and its structure may differ.", "known_errors": "At 30 sites of ten such defects in three compositions, r²SCAN's search was repeated with up to twice the starts and other random shakes. Of their 55 forms, 51 kept their energy within 0.05 eV. The other four differed by 0.3 to 0.5 eV (20 to 35% of r²SCAN's mean gap), two each way, so a search can miss a lower form. In cells four times as large, relaxed again in r²SCAN at the lower cutoff and with no new search, 55 formation energies moved by 0.13 eV, and 39 levels by 0.12 (root mean squares; both about 9% of that gap). Those of charged added O, of two holes and of two trapped electrons moved by up to 0.5. At the same structures, 16 r²SCAN levels differed in VASP by 0.04 eV, and 47 formation energies by 0.08 (root mean squares; 3 and 6% of that gap). From each method's conduction edge, 27 two-electron levels of added O, and of N, F or Cl in an O's place, lay on average 0.60 eV higher in r²SCAN than in the RPA with G₀W₀'s edge, and 0.42 higher in HSE06 (20 and 14% of G₀W₀'s gap). DD-PBE0's and HISS's differed from the RPA's by 2 and 4% of it (root mean squares).", "lab_check": "No energy or level of this defect in an amorphous film was compared with a measurement, so those and their trends with composition are unchecked. We found no sound measured energy of a peroxide of In, Ga or Zn. In crystals, the enthalpies of making Li₂O₂, SrO₂ and BaO₂ from their metals' oxides and O₂ were compared with measured ones, at 298 K and with r²SCAN's harmonic modes. HSE06's were too high by 0.29 eV for each added O (a root mean square; 49% of their size), which misses our bar of 0.2 eV, DD-PBE0's by 49%, HISS's by 41% and r²SCAN's by 27%. HSE06's changes between metals were off by 17% of the measured changes, within our bar of 50%. HSE06's gap of amorphous InGaZnO₄ is 21% under measured ones, and DD-PBE0's and HISS's are 8 to 9% over.", "cell": {"atoms": "Ga60 Zn12 O102", "side_Å": 12.8, "film's_density_g/cm³": 5.2}, "site": "cell 8, site 161, an O that was chosen at random, apart from its cell's others", "cell's_gap_eV": {"r²SCAN": 2.38, "HSE06": 3.63, "DD-PBE0": 4.95, "HISS": 4.63, "HSE06, relaxed": 3.66}, "calculated_static_permittivity_in_the_correction": 11.0, "charges": [{"charge": "0", "starting_structures": "48", "it_is": "a peroxide ion", "bonds": ["O–O at 1.487 Å"], "its_anions": [{"atom": "O", "its_metals_(and_how_many_O_each_has)": "Ga at 1.87 Å (5 O)", "Bader_charge_e": -0.68}, {"atom": "O", "its_metals_(and_how_many_O_each_has)": "Ga at 1.87 Å (4 O), Ga at 2.11 Å (5 O)", "Bader_charge_e": -0.75}], "from_the_chosen_site_Å": 2.88, "film's_change": {"furthest_move": "O by 0.60 Å", "move_over_0.5_Å": "1 O", "bonds_broken": "1 Ga–O"}, "atoms_within_3.5_Å_xyz": "O 0.04 -0.07 -0.74; O -0.04 0.07 0.74; Ga -1.83 -0.40 0.89; Ga 1.46 -1.28 -0.91; Ga 0.74 2.03 0.93; O -0.23 2.68 -0.47; O 0.62 -2.69 0.07; O 2.38 1.24 0.87; O -2.67 1.10 0.36; Ga -1.82 2.05 -1.03; O -2.37 -1.72 -0.23; O -0.44 1.94 2.40; O 2.76 -1.50 0.51; O 2.17 -0.15 -2.35; Ga -1.12 -3.11 -0.12; O -2.04 -1.08 2.59; Ga 2.83 -0.16 2.05", "its_own_atoms'_wavenumbers_cm⁻¹": [899, 570, 524, 336, 238, 189], "highest_filled_Kohn–Sham_level,_where_it's_over_the_valence_edge_and_lies_at_the_defect,_from_the_conduction_edge_eV": {"r²SCAN": -2.17, "HSE06": -3.44, "DD-PBE0": -4.79, "HSE06, relaxed": -3.34}, "formation_energy_eV": {"r²SCAN": 1.24, "HSE06": 1.37, "DD-PBE0": 1.31, "HISS": 1.18, "HSE06, relaxed": 1.36}, "to_add_for_a_free_energy_eV": {"against": "0.2 bar of O₂"}}, {"charge": "−1", "starting_structures": "9", "its_anions": [{"atom": "O", "its_metals_(and_how_many_O_each_has)": "Ga at 1.86 Å (5 O), Ga at 1.89 Å (5 O), Zn at 1.93 Å (4 O)", "Bader_charge_e": -1.29}], "atoms_with_at_least_0.1_of_the_hole's_spin": [{"atom": "O", "its_metals_(and_how_many_O_each_has)": "Ga at 1.98 Å (5 O), Ga at 2.00 Å (5 O), Ga at 2.28 Å (5 O)", "Bader_charge_e": -0.89, "spin": 0.69, "is_the_defect's_own_atom": false}, {"atom": "O", "its_metals_(and_how_many_O_each_has)": "Ga at 1.88 Å (5 O), Ga at 1.91 Å (6 O), Ga at 1.95 Å (5 O)", "Bader_charge_e": -1.26, "spin": 0.14, "from_the_first_Å": 2.4, "is_the_defect's_own_atom": false}], "from_the_chosen_site_Å": 2.99, "film's_change": {"furthest_move": "O by 1.19 Å", "move_over_0.5_Å": "6 O, 3 Ga and 1 Zn", "bonds_broken": "3 Ga–O and 2 Zn–O", "bonds_made": "2 Ga–O"}, "atoms_within_3.5_Å_xyz": "O 0.00 0.00 0.00; Ga 0.54 1.56 0.85; Ga -1.34 0.66 -1.16; Zn 1.02 -1.61 -0.34; O -1.22 -1.12 -2.02; O -1.37 2.23 0.04; O -0.09 1.35 2.59; O 1.40 -1.28 -2.33; O 1.02 2.90 -0.40; O 2.82 -1.24 0.42; O 2.49 1.68 1.15; O -3.21 0.66 -0.75; O -1.19 1.37 -2.84; O -1.56 -1.44 2.73; Ga -1.58 0.39 3.07", "formation_energy_eV": {"r²SCAN": -0.37, "HSE06": -0.16, "DD-PBE0": -0.69, "HISS": -0.52, "HSE06, relaxed": -0.2}, "of_which_the_images'_correction_in_r²SCAN_eV": 0.15, "the_hole_as_it_relaxed_in_HSE06_directly,_with_that_method's_lengths_and_spins": {"its_anions": [{"atom": "O", "its_metals_(and_how_many_O_each_has)": "Ga at 1.85 Å (5 O), Ga at 1.89 Å (5 O), Zn at 1.94 Å (4 O)"}], "atoms_with_at_least_0.1_of_the_hole's_spin": [{"atom": "O", "its_metals_(and_how_many_O_each_has)": "Ga at 1.99 Å (5 O), Ga at 2.02 Å (5 O)", "spin": 0.79, "is_the_defect's_own_atom": false}, {"atom": "O", "its_metals_(and_how_many_O_each_has)": "Ga at 1.87 Å (5 O), Ga at 1.91 Å (6 O), Ga at 1.92 Å (4 O)", "spin": 0.1, "from_the_first_Å": 2.39, "is_the_defect's_own_atom": false}], "from_the_chosen_site_Å": 3.0, "from_the_other_charges'_forms_Å": {"0": 5.0, "−2": 0.1}, "film's_change": {"furthest_move": "O by 1.19 Å", "move_over_0.5_Å": "6 O, 3 Ga and 1 Zn", "bonds_broken": "3 Ga–O and 2 Zn–O", "bonds_made": "3 Ga–O"}, "formation_energy_eV": {"HSE06, relaxed": -0.19}}}, {"charge": "−2", "starting_structures": "39", "it_is": "an oxide ion", "its_anions": [{"atom": "O", "its_metals_(and_how_many_O_each_has)": "Ga at 1.83 Å (5 O), Ga at 1.88 Å (5 O), Zn at 1.93 Å (4 O)", "Bader_charge_e": -1.31}], "from_the_chosen_site_Å": 2.93, "film's_change": {"furthest_move": "O by 1.15 Å", "move_over_0.5_Å": "6 O and 4 Ga", "bonds_broken": "3 Ga–O and 1 Zn–O", "bonds_made": "4 Ga–O"}, "atoms_within_3.5_Å_xyz": "O 0.00 0.00 0.00; Ga 0.46 1.58 0.81; Ga -1.34 0.47 -1.23; Zn 0.88 -1.65 -0.49; O -1.40 2.19 -0.01; O -1.10 -1.26 -2.02; O -0.17 1.33 2.56; O 2.72 -1.28 0.37; O 0.97 2.92 -0.43; O 1.47 -1.38 -2.40; O 2.42 1.67 1.11; O -3.23 0.61 -0.81; O -1.24 1.33 -2.86; Ga -1.66 0.35 3.01; O -1.65 -1.47 2.67", "its_own_atoms'_wavenumbers_cm⁻¹": [697, 564, 235], "highest_filled_Kohn–Sham_level,_where_it's_over_the_valence_edge_and_lies_at_the_defect,_from_the_conduction_edge_eV": {"HSE06": -3.03, "DD-PBE0": -4.33, "HISS": -4.01, "HSE06, relaxed": -3.06}, "formation_energy_eV": {"r²SCAN": -2.23, "HSE06": -2.43, "DD-PBE0": -3.51, "HISS": -3.24, "HSE06, relaxed": -2.48}, "of_which_the_images'_correction_in_r²SCAN_eV": 0.54, "to_add_for_a_free_energy_eV": {"against": "0.2 bar of O₂"}}], "between_the_charges'_forms_in_r²SCAN_Å": {"0 and −1": 5.0, "0 and −2": 4.9, "−1 and −2": 0.1}, "levels_from_the_conduction_edge_eV": {"(0/−2)": {"r²SCAN": -1.74, "HSE06": -1.9, "DD-PBE0": -2.41, "HISS": -2.21, "HSE06, relaxed": -1.92}, "(0/−1)": {"r²SCAN": -1.61, "HSE06": -1.53, "DD-PBE0": -2.0, "HISS": -1.7, "HSE06, relaxed": -1.55}, "(−1/−2)": {"r²SCAN": -1.87, "HSE06": -2.27, "DD-PBE0": -2.82, "HISS": -2.73, "HSE06, relaxed": -2.28}}, "those_levels_over_the_valence_edge_eV": {"(0/−2)": {"r²SCAN": 0.65, "HSE06": 1.73, "DD-PBE0": 2.54, "HISS": 2.42, "HSE06, relaxed": 1.74}, "(0/−1)": {"r²SCAN": 0.78, "HSE06": 2.1, "DD-PBE0": 2.95, "HISS": 2.93, "HSE06, relaxed": 2.11}, "(−1/−2)": {"r²SCAN": 0.52, "HSE06": 1.35, "DD-PBE0": 2.13, "HISS": 1.91, "HSE06, relaxed": 1.38}}, "correlation_energy_U,_the_second_electron's_level_less_the_first's_eV": {"r²SCAN": -0.26, "HSE06": -0.75, "DD-PBE0": -0.82, "HISS": -1.02, "HSE06, relaxed": -0.73}, "stablest_of_these_charges_at_the_conduction_edge,_before_any_hop": {"r²SCAN": "−2", "HSE06": "−2", "DD-PBE0": "−2", "HISS": "−2", "HSE06, relaxed": "−2"}, "those_methods_agree_on_it": true, "notes": ["At charge −1, the film doesn't go back once the defect is undone, but in r²SCAN stays 0.12 eV over where it began.", "At charge −2, the film doesn't go back once the defect is undone, but in r²SCAN stays 0.12 eV over where it began."], "note_on_the_runs": "A run of rough relaxations has up to four, with the time of all and the steps of the longest.", "run_times": ["rough r²SCAN relaxations of a search, in our DFT code, 39 runs (174 to 175 atoms): 65 to 1,990 s each on 4 vCPUs (AMD EPYC, Intel Xeon).", "relaxations with a learned potential, and not DFT, 2 runs (175 atoms): 7 to 9 s each on one shared H100.", "r²SCAN relaxation and single point, in our DFT code, 6 runs (174 to 175 atoms): 141 to 809 s each on 8 vCPUs (AMD EPYC, Intel Xeon).", "single points in HSE06, DD-PBE0, HISS, with the search for lower states, in our DFT code, 4 runs (174 to 175 atoms): 38 to 115 s each on one H100.", "HSE06 relaxation and single point, in our DFT code, 5 runs (174 to 175 atoms): 21 to 51 s each on one H100.", "r²SCAN force constants by finite differences, in our DFT code, 3 runs (174 to 175 atoms): 243 to 720 s each on 8 vCPUs (AMD EPYC, Intel Xeon).", "the molecule O₂ in each method, in our DFT code (2 atoms): 44 s on one H200.", "single points in r²SCAN, HSE06, DD-PBE0, HISS, with the search for lower states, in our DFT code (174 atoms): 127 s on one H100.", "single points in HSE06, with the search for lower states, in our DFT code (174 atoms): 49 s on one H100."]}